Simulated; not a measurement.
{"formula": "Rb2Zn2Se2S", "space_group": "C2/m", "property": "refractive index and optical absorption", "method": {"name": "r²SCAN+rVV10 by independent particles, moved to HSE06's gap, without excitons, local fields, phonons or spin–orbit coupling", "program": "dft", "known_error": "In our tests on 54 crystals with direct gaps over 1.2 eV, it missed the refractive index measured below the gap by 3% on average, while Abbe numbers were about a quarter too high, and absorption near the edge was often only half the measured."}, "notes": ["The onsets share the error of HSE06's gap. In our tests on 150 semiconductors to which it gave 1 to 4 eV, HSE06 missed the measured gap by 0.3 eV on average, and was up to about 1 eV too narrow in ionic ones.", "The remaining notes are on the crystal's structure and ground state.", "The gap in r²SCAN+rVV10 is typically 20 to 30% too narrow, by our tests."], "structure": {"cell": {"a": 13.281, "b": 4.105, "c": 8.185, "beta": 122.28}, "sites": [["Rb", "4i", 0.4359, 0, 0.6604], ["Zn", "4i", 0.1889, 0, 0.0676], ["Se", "4i", 0.1932, 0, 0.7591], ["S", "2a", 0, 0, 0]], "relaxed_in": "r²SCAN+rVV10", "starting_structure": "a calculated one from the Alexandria database"}, "values": {"refractive_index_at_long_wavelengths": 2.16, "electronic_permittivity": 4.69, "refractive_index_at_589_nm": 2.28, "refractive_index_at_589_nm_by_polarisation": {"nearly perpendicular to the ab plane": 2.21, "at 4° from a": 2.3, "along b": 2.32}, "birefringence_at_long_wavelengths": 0.074, "birefringence_at_589_nm": 0.106, "abbe_number": 13, "onset_of_direct_absorption_at_1_per_μm_eV": 2.96, "onset_above_band_gap_eV": 0.16, "onset_of_direct_absorption_at_10_per_μm_eV": 3.87, "direct_absorption_at_589_nm_per_μm": 0, "efficiency_of_an_ideal_solar_cell_0.5_μm_thick_by_direct_absorption_percent": 5.3}, "ground_state": {"method": "r²SCAN+rVV10", "program": "dft", "energy_above_hull_meV_per_atom": 37, "magnetic_order": "none"}, "notes_on_the_results": {"notes": ["Every transition is moved up by 0.60 eV, which makes the least direct gap 2.79 eV, as in HSE06. That is also its band gap.", "The transition across r²SCAN+rVV10's least direct gap, at Γ, is allowed: its Kane energy 2|p|²/m is 1.74 eV, as a mean over polarisations.", "Some polarisation reaches 1 per μm at 2.81 eV, and at 3.27 eV all of them do, a spread of 0.46 eV. The first polarisation lies along b and the last at 15° from c, 90° apart.", "Up to 10 eV, the mean ε₂, smoothed by 0.1 eV, has peaks of 6.3 at 5.3 eV and 7.8 at 6.7 eV.", "Sunlight (AM1.5G) offers 3.2 mA/cm² above the band gap of 2.79 eV, of which a film 500 nm thick on a mirror, with no reflection at its front, absorbs 2.3. With only the radiative loss of a perfect absorber with that gap, a film's efficiency would be 5.3%."]}, "run_times": {"this_property": ["HSE06 single point with band energies (7 atoms, 54 k-points, bands at 5 k-points): 9 s on 16 vCPUs (Intel Xeon).", "r²SCAN+rVV10 single point with independent-particle optics (7 atoms, 108 k-points, 75 bands, k·p interpolation between the k-points): 48 s on 4 vCPUs (Intel Xeon).", "r²SCAN+rVV10 single point with independent-particle optics (7 atoms, 108 k-points, 1 k-point for the optics, 14 empty bands): 28 s on 4 vCPUs (Intel Xeon).", "Together these used 7.5 vCPU-minutes."]}}